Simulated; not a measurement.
{"formula": "LaRhAs2", "space_group": "R-3m", "property": "optical response and colour of a metal", "method": {"name": "r²SCAN", "program": "dft", "known_error": "In our tests on 21 metals, its reflectance near 633 nm missed the measured one by 4 percentage points in the median, but by 19 to 28 in copper, TiN and AuAl₂, and in an earlier test by 38 in VN."}, "notes": ["The spectrum is that of independent particles, without local fields or spin–orbit coupling. The free electrons' damping isn't calculated, but taken as 0.1 eV. The transitions between bands are smeared by 0.1 eV, and their lifetimes, which would smooth peaks and dips, are left out.", "A reflectance is a flat surface's at normal incidence, and the colour is that of its mirror reflection in daylight. They and ε are means over polarisations. The film is free-standing and has that mean ε, and the sunlight is AM1.5G. The sphere is far smaller than the wavelength, and a value for a range is a mean over photon energy. The dip is the lowest clear local minimum from 390 to 750 nm, and its place is only rough.", "r²SCAN misplaces the f levels of La, so the transitions from or to them are unreliable."], "caution": "Some of these results are doubtful; see the notes after them.", "structure": {"cell": {"a": 4.075, "c": 17.234}, "sites": [["La", "3a", 0, 0, 0], ["Rh", "3b", 0, 0, 0.5], ["As", "6c", 0, 0, 0.2266]], "relaxed_in": "r²SCAN", "starting_structure": "a calculated one from the Alexandria database"}, "values": {"unscreened_plasma_energy_of_free_electrons_eV": null, "polarisation_of_plasmon_and_onset": "none, as they are those of the mean ε", "lowest_plasmon_eV": null, "interband_onset_eV": null, "reflectance_percent": {"450 nm": 44, "550 nm": 48, "633 nm": 51, "650 nm": 51}, "permittivity_at_633_nm": {"ε1": 4.3, "ε2": 20}, "dip_in_reflectance": {"wavelength_nm": 390, "reflectance_percent": 40}, "interband_ε2": {"0.5 eV": 35, "0.75 eV": 38, "1 eV": 31, "1.25 eV": 27, "1.5 eV": 26, "2 eV": 19, "3 eV": 12, "5 eV": 8.8}, "colour_CIELAB": {"L*": 75, "a*": 1, "b*": 4, "C*": 4}, "sunlight_absorbed_by_an_opaque_piece_percent": 49, "daylight_through_a_10_nm_film_percent": 26, "width_of_hyperbolic_range_eV": 0.0, "absorption_of_a_small_sphere_in_water_um2_per_um3": {"400 to 700 nm": 14, "700 to 1350 nm": 4.1}, "mean_interband_ε2_from_800_to_2500_nm": 31}, "ground_state": {"method": "r²SCAN", "program": "dft", "energy_above_hull_meV_per_atom": 91, "magnetic_order": "none"}, "notes_on_the_results": {"notes": ["In this method it is a semimetal, whose few free carriers depend on how the Fermi level is smeared. Their plasma energy comes out about 1.2 eV (1.3 across c and 0.8 along c), which is too rough to count as a value, and the plasmon gets none either.", "Up to 8 eV, the mean ε₂ of the transitions between bands has local peaks of 38 at 0.7 eV and 13 at 5.6 eV. It is already over 1 at 0.3 eV, the lowest energy that is looked at, so no onset is given.", "At 633 nm, depending on the polarisation, it reflects 53% across c and 46% along c, a contrast of 7 points.", "The absorption of a small sphere of it in water has no strong, clear peak between 0.5 and 5 eV, but rises to 47 μm² per μm³ by 5 eV. The sphere's plasmon needs ε₁ near −3.5 and a small ε₂.", "From 3.76 eV to 4.39 eV, ε₁ is negative for one polarisation and positive for another, and that is the widest of several such stretches. But to count as hyperbolic it has to be larger in size than ε₂ in both, and no such range is 0.05 eV wide. Within that stretch it comes nearest at 4.04 eV, where ε is −2.7 + 11i across c and 5.4 + 11i along c.", "The remaining notes are on the crystal's structure and ground state.", "Another structure of this formula, one from Alexandria in space group Cmcm, lies 24 meV per atom below the crystal.", "The ground state's bands, in r²SCAN, touch or overlap only slightly, and that functional can close a real gap."]}, "run_times": {"this_property": ["r²SCAN single point with independent-particle optics (4 atoms, 864 k-points, 71 bands, k·p interpolation between the k-points): 72 s on 4 vCPUs (Intel Xeon)."]}}